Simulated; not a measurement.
{"formula": "Zr2FePdBi2", "space_group": "I-42d", "property": "Seebeck coefficient against doping and temperature", "of": {"carriers": "holes"}, "method": {"name": "Boltzmann equation at a constant relaxation time, on r²SCAN's bands with spin–orbit coupling", "program": "The DFT code and BoltzTraP2 26.3.1", "known_error": "In our tests on 18 doped crystals with gaps under 1 eV in r²SCAN, it missed 76 measured coefficients by 24 μV/K in the median, and nine in ten by under 100."}, "notes": ["BoltzTraP2 interpolated the bands from 112 k-points that symmetry leaves distinct, and misses further points near the edges by about 2 meV.", "In an intermetallic compound of a transition metal, HSE06 can make the gap far too wide.", "Each mass is that of one parabolic band with as many holes and the same conductivity or Seebeck coefficient. Those are of the holes alone, and count the undoped crystal's own among them.", "The values without an axis are for grains of all orientations side by side.", "While one sign of carrier conducts, the coefficient depends on how the relaxation time changes with energy, and not on its length. The second set of values has scattering in proportion to the density of states, which in doped crystals missed measurements by more, nearly always falling short, and sometimes had the wrong sign.", "Doping only moves the Fermi level in the static crystal's bands, which is crude at 10²¹ per cm³. Phonon drag and polarons are left out, and whether the crystal can be so doped or so heated isn't calculated.", "The remaining notes are on the crystal's structure and ground state.", "r²SCAN puts the magnetic metals Cr, Fe and Co too low in energy beside many of their compounds, so one that has been made can seem unstable, most of all where that element is among its competing phases."], "caution": "Some of these results are doubtful; see the notes after them.", "structure": {"cell": {"a": 6.357, "c": 12.594}, "sites": [["Zr", "8d", 0.2371, 0.25, 0.125], ["Fe", "4a", 0, 0, 0], ["Pd", "4b", 0, 0, 0.5], ["Bi", "8d", 0.7626, 0.25, 0.125]], "relaxed_in": "r²SCAN", "starting_structure": "a calculated one from the Open Quantum Materials Database"}, "values": {"net_doping_per_cm3": [1e+18, 1e+19, 1e+20, 1e+21], "seebeck_coefficient_microvolt_per_K": {"300 K": [694, 496, 301, 128], "600 K": [667, 586, 390, 200], "900 K": [-32, 327, 427, 237]}, "seebeck_coefficient_with_scattering_by_density_of_states_microvolt_per_K": {"300 K": [630, 432, 243, 82], "600 K": [333, 522, 332, 148], "900 K": [-321, -49, 363, 192]}, "seebeck_coefficient_by_axis_microvolt_per_K": {"a": {"300 K": [695, 497, 302, 128], "600 K": [686, 585, 389, 198], "900 K": [25, 364, 426, 235]}, "c": {"300 K": [681, 484, 293, 135], "600 K": [385, 597, 407, 222], "900 K": [-359, -30, 443, 271]}}, "conductivity_over_relaxation_time_1e18_per_ohm_m_s": {"300 K": [0.015, 0.15, 1.5, 14], "600 K": [0.015, 0.14, 1.4, 13], "900 K": [0.16, 0.2, 1.2, 12]}, "conductivity_over_relaxation_time_by_axis_1e18_per_ohm_m_s": {"a": {"300 K": [0.021, 0.21, 2.1, 20], "600 K": [0.022, 0.19, 1.9, 19], "900 K": [0.21, 0.27, 1.7, 17]}, "c": {"300 K": [0.0023, 0.023, 0.22, 2.1], "600 K": [0.003, 0.021, 0.21, 2.1], "900 K": [0.073, 0.056, 0.22, 2.2]}}, "undoped_seebeck_coefficient_microvolt_per_K": {"600 K": -115, "900 K": -81}, "undoped_seebeck_coefficient_with_scattering_by_density_of_states_microvolt_per_K": {"600 K": -512, "900 K": -340}, "undoped_seebeck_coefficient_by_axis_microvolt_per_K": {"a": {"600 K": -32, "900 K": -25}, "c": {"600 K": -556, "900 K": -384}}, "undoped_conductivity_over_relaxation_time_1e18_per_ohm_m_s": {"600 K": 0.0079, "900 K": 0.17}, "undoped_conductivity_over_relaxation_time_by_axis_1e18_per_ohm_m_s": {"a": {"600 K": 0.0099, "900 K": 0.21}, "c": {"600 K": 0.0038, "900 K": 0.078}}, "undoped_carriers_of_each_sign_per_cm3": {"600 K": 2.3e+17, "900 K": 5.4e+18}, "fermi_level_below_the_valence_band_top_eV": {"300 K": [-0.14, -0.08, -0.02, 0.07], "600 K": [-0.34, -0.22, -0.1, 0.04], "900 K": [-0.43, -0.37, -0.21, -0.01]}, "conductivity_mass_in_electron_masses": {"300 K": [1.9, 1.9, 1.9, 2.0], "600 K": [2.1, 2.1, 2.1, 2.1], "900 K": [2.3, 2.3, 2.3, 2.4]}, "seebeck_mass_in_electron_masses": {"300 K": [4.7, 4.7, 4.8, 4.9], "600 K": [4.8, 4.8, 4.8, 4.8], "900 K": [4.5, 4.5, 4.5, 4.4]}, "highest_power_factor_over_relaxation_time_1e10_W_per_m_K2_s": {"300 K": 24, "600 K": 53, "900 K": 67}, "doping_at_that_power_factor_per_cm3": {"300 K": 1e+21, "600 K": 1e+21, "900 K": 1e+21}, "seebeck_coefficient_at_that_power_factor_microvolt_per_K": {"300 K": 128, "600 K": 200, "900 K": 237}, "gap_of_these_bands_eV": 0.76}, "ground_state": {"method": "r²SCAN", "program": "dft", "energy_above_hull_meV_per_atom": 54, "magnetic_order": "none"}, "notes_on_the_results": {"notes": ["The undoped crystal's own electrons and holes change the coefficient by 10 μV/K or more up to 10¹⁸ per cm³ at 600 K and up to 10¹⁹ at 900 K, and the second set's often at heavier doping and lower temperature too. Those values, of which some even have their sign reversed, hang on the gap, and on giving electrons and holes the same relaxation time. HSE06 gives these bands a gap of 1.00 eV.", "The bands have a gap of 0.76 eV, against a gap of 0.78 eV without spin–orbit coupling.", "Within 0.3 eV of their top, the valence bands have maxima at the zone-boundary point k = (0.5, 0.5, 0) (2 valleys), at the zone-boundary point k = (0.5, 0.5, 0) (2 valleys, 0.03 eV lower), at Γ (one valley, 0.07 eV lower), at the zone-boundary point k = (0.5, 0.5, 0.5) (2 valleys, 0.09 eV lower) and further off at other points. Here k is in the reciprocal axes of the conventional cell. Valleys with a barrier of under 15 meV between them count as one.", "The undoped values hang on the gap, and the coefficient above all on the assumption that electrons and holes have the same relaxation time. At 300 K the gap is too wide for the sums to give them.", "The highest power factor is sought among the dopings of 10¹⁷ to 10²¹ per cm³ that give the coefficient the carriers' own sign, and leave the Fermi level within 0.5 eV of the gap. At 300, 600 and 900 K it is still rising at one of those limits.", "The remaining notes are on the crystal's structure and ground state.", "Spin–orbit coupling narrows the gap in r²SCAN little, if at all. In our tests on such compounds of Pb, Bi or Po, that gap was typically 20 to 30% narrower than HSE06's, which may itself be too wide."]}, "run_times": {"this_property": ["r²SCAN+SOC single point with band energies, 3 runs (12 atoms, 75 k-points): from 23 s (bands at 15 k-points) to 78 s (bands at 113 k-points) on 16 vCPUs (AMD EPYC), summing to 2.1 min.", "BoltzTraP2, band interpolation and Boltzmann transport (12 atoms, 36 bands, 112 irreducible k-points): 15 s on 4 vCPUs (Intel Xeon).", "BoltzTraP2, band interpolation and search for valleys (12 atoms, 36 bands, 112 irreducible k-points): 4 s on 4 vCPUs (Intel Xeon).", "Together these used 35 vCPU-minutes."]}}